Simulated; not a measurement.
{"formula": "Ni6GaAs", "space_group": "P4/mmm", "property": "optical response and colour of a metal", "method": {"name": "r²SCAN", "program": "dft", "known_error": "In our tests on 21 metals, its reflectance near 633 nm missed the measured one by 4 percentage points in the median, but by 19 to 28 in copper, TiN and AuAl₂, and in an earlier test by 38 in VN."}, "notes": ["The spectrum is that of independent particles, without local fields or spin–orbit coupling. The free electrons' damping isn't calculated, but taken as 0.1 eV. The transitions between bands are smeared by 0.1 eV, and their lifetimes, which would smooth peaks and dips, are left out.", "A reflectance is a flat surface's at normal incidence, and the colour is that of its mirror reflection in daylight. They and ε are means over polarisations. The film is free-standing and has that mean ε, and the sunlight is AM1.5G. The sphere is far smaller than the wavelength, and a value for a range is a mean over photon energy.", "These are the figures of the magnetic order that is given, and can change much with that order. The plasma energy and colour can be far off if the moments are false.", "The lowest plasmon is taken as the first energy at which ε₁ rises through zero with an ε₂ under 2, or under 5 if that zero is sharp. The strongest peak of energy loss can lie far higher. Over 8 eV ε₁ often grazes zero, so the plasmon can be many eV wide, and another zero could have counted. Its energy hasn't been tested against measurement."], "caution": "The crystal's structure or ground state is in some doubt; see the notes after the results.", "values": {"unscreened_plasma_energy_of_free_electrons_eV": 2.19, "least_unscreened_plasma_energy_over_polarisations_eV": 2.02, "polarisation_of_plasmon_and_onset": "across c", "lowest_plasmon_eV": 18.61, "interband_onset_eV": null, "reflectance_percent": {"450 nm": 59, "550 nm": 67, "633 nm": 71, "650 nm": 72}, "permittivity_at_633_nm": {"ε1": -16, "ε2": 26}, "interband_ε2": {"0.5 eV": 43, "0.75 eV": 44, "1 eV": 77, "1.25 eV": 68, "1.5 eV": 57, "2 eV": 25, "3 eV": 9.5, "5 eV": 8.2}, "plasmonic_quality_−ε1/ε2_at_633_nm": 0.62, "colour_CIELAB": {"L*": 86, "a*": -1, "b*": 7, "C*": 7}, "sunlight_absorbed_by_an_opaque_piece_percent": 34, "daylight_through_a_10_nm_film_percent": 20, "width_of_hyperbolic_range_eV": 0.0, "absorption_of_a_small_sphere_in_water_um2_per_um3": {"400 to 700 nm": 17, "700 to 1350 nm": 2.3}, "mean_interband_ε2_from_800_to_2500_nm": 60}, "structure": {"cell": {"a": 3.534, "c": 7.096}, "sites": [["Ni", "1a", 0, 0, 0], ["Ni", "1b", 0, 0, 0.5], ["Ni", "4i", 0, 0.5, 0.2516], ["Ga", "1c", 0.5, 0.5, 0], ["As", "1d", 0.5, 0.5, 0.5]], "relaxed_in": "r²SCAN", "starting_structure": "a calculated one, made by putting other elements into a structure from the Materials Project or the Crystallography Open Database and relaxing it with the learned potential PET-OMat"}, "ground_state": {"method": "r²SCAN", "program": "dft", "energy_above_hull_meV_per_atom": 25, "magnetic_order": "ferromagnetic", "kind_of_order_is_decided_in_this_method": false}, "notes_on_the_results": {"notes": ["The free electrons' plasma energy is 2.19 eV (2.3 across c and 2.0 along c). The plasmon is given for light polarised across c, where the crystal conducts best. That polarisation's ε₁ first rises through zero at 0.25 eV, but with an ε₂ of 51 that is too damped to count as a plasmon. The lowest zero that is sharp, or has little loss, is the plasmon at 18.61 eV.", "Up to 8 eV, the mean ε₂ of the transitions between bands has local peaks of 77 at 1.1 eV and 10 at 4.2 eV. For light polarised across c, the ε₂ of the transitions between bands is already over 1 at 0.3 eV, the lowest energy that is looked at, so no onset is given. A clear window, in which it stays under 1 just above the plasmon, is looked for only where the plasmon lies under 5 eV.", "The absorption of a small sphere of it in water has no strong, clear peak between 0.5 and 5 eV, but rises to 51 μm² per μm³ by 5 eV. The sphere's plasmon needs ε₁ near −3.5 and a small ε₂.", "From 3.63 eV to 3.85 eV, ε₁ is negative for one polarisation and positive for another, and that is the widest of several such stretches. But to count as hyperbolic it has to be larger in size than ε₂ in both, and no such range is 0.05 eV wide. Within that stretch it comes nearest at 3.79 eV, where ε is 0.53 + 8.1i across c and −0.52 + 8.5i along c.", "The remaining notes are on the crystal's structure and ground state.", "The magnetic order is undecided, since the lowest states are too close to rank with confidence. DFT often gives a metal weak moments that the real one lacks, so this one's may not be real."]}, "run_times": {"this_property": ["r²SCAN single point with independent-particle optics (8 atoms, 968 k-points, 484-point k-mesh for the optics, 130 bands, k·p interpolation between the k-points, spin-polarised): 3.1 min on 4 vCPUs (AMD EPYC)."]}}